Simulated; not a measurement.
{"material": "amorphous Nb₀.₉Zr₀.₁O₂.₄₅ on monolayer WSe₂", "family": "amorphous insulators on monolayer channels", "design": {"channel": "WSe2", "host": "Nb", "guest": "Zr", "share": 0.1, "nitrogen": 0}, "what": "one periodic stack of amorphous Nb₀.₉Zr₀.₁O₂.₄₅ and monolayer WSe₂, with two interfaces", "formula": "Nb30W12Zr3H8O85Se24", "method": "A stack is periodic, with one perfect trigonal prismatic sheet of 12 formula units between the two faces of a film of the insulator. The film was melted and quenched alone by the learned potential PET-MAD, with every mass set to 25 u, and four hydrogens on each face, which extra anions balance (two H₂O in an oxide). Restraints kept it within 21 Å, the anions apart, and each hydrogen on an anion near its face. That potential, with D3's dispersion, laid the sheet on the film and set the stack's height. Then r²SCAN+rVV10 relaxed its atoms for up to about eight steps at Γ, and r²SCAN at one other k-point lined up the sheet and the film's middle by the potentials at their atoms. The insulator's edges are medians over 6 cells of the glass alone, which PET-MAD quenched and r²SCAN relaxed. They are from PBE0 with 1/ε∞ of exact exchange, in one snapshot of PET-MAD's zero-point and 300 K vibrations. The sheet is cut from the 2H crystal, as r²SCAN+rVV10 relaxes that. Its edges are the free sheet's in HSE06, each moved as spin–orbit coupling moves r²SCAN's. The code is our DFT code, but for the crystal, the spin–orbit shifts and the glass's ε∞, which are VASP's.", "check_against_measurements": {"summary": "This method failed its check, against 20 barriers for holes by photoemission on MoS₂ and WS₂ of one or more layers. A change of insulator was 1.31 eV off (root mean square), where 0.5 was allowed and predicting no change gives 1.28. The values were 1.0 eV off, and the worst, one each of TiO₂ and ZnO, 2.5 eV. Three changes of channel on silica were 0.95 eV off, against 0.57. Six conduction edges by internal photoemission were from 0.4 eV too low to 1.4 eV too high. These figures are from before hydrogen was tethered to the anions in the melt. The channel's gap, which the barrier for electrons subtracts, is unchecked, as are the density, the permittivity and the bonds.", "properties": {}}, "caveats": ["The barriers rest on the dipoles of the film's faces, which the potential and the assumed amount of hydrogen set, and the standard errors leave that out. The potential feels no long-range field, and nothing keeps a film unpolarised. So a stack's barriers are for the film's middle, between faces whose own can differ by 2 eV. An insulator that is grown on a sheet may meet it quite differently, and its screening of the sheet's gap isn't included.", "A stack has a gap if r²SCAN gives it over 0.3 eV at its one k-point. The others are averaged in, and the mean is unsound if they are the majority.", "By our own rule, a cell is partly crystallised if its cations' strongest Bragg peak is over half a perfect crystal's. Glassy ones have 0.15 to 0.4 of it, and some lie between.", "The hybrid's gaps of these glasses can miss those of real films by about 2 eV either way. Silica's is 9.9 eV against a measured 8.9 (Afanas'ev and Stesmans, 2000).", "The quick quench leaves defects in some films, such as molecules of water, or silicon with under four anions."], "this_stack": {"electron_barrier_ev": -0.917, "hole_barrier_ev": 4.534, "r2scan_gap_at_one_k_point_ev": 0.405}, "mean_of_all_stacks": {"electron_barrier_ev": -0.412, "hole_barrier_ev": 4.029, "percent_with_a_gap": 100.0}, "partly_crystallised": false, "strongest_bragg_peak_of_the_cations": 0.283, "closest_pair_across_without_hydrogen": {"atoms": "Se–O", "angstrom": 2.96}, "hydrogens_on_no_anion": 0, "oxygens_with_two_or_more_hydrogens": 2, "quench_ps": 14.4, "structure_from_learned_potential": {"lattice_angstrom": [[11.424, 0.0, 0.0], [-5.712, 9.894, 0.0], [0.0, 0.0, 23.677]], "sites_fractional": [["W", 0.1931, 0.6934, 0.0722], ["Se", 0.8599, 0.3607, 0.0015], ["Se", 0.8608, 0.3614, 0.1421], ["W", 0.3611, 0.0299, 0.0718], ["Se", 0.0279, 0.6948, 0.0018], ["Se", 0.0267, 0.6948, 0.1417], ["W", 0.1937, 0.1954, 0.0707], ["Se", 0.8595, 0.861, 0.0015], ["Se", 0.8615, 0.8613, 0.1425], ["W", 0.3601, 0.527, 0.0721], ["Se", 0.0258, 0.1937, 0.0009], ["Se", 0.0283, 0.1948, 0.1419], ["W", 0.5283, 0.8612, 0.073], ["Se", 0.1938, 0.5275, 0.0015], ["Se", 0.1931, 0.5271, 0.1423], ["W", 0.5271, 0.3615, 0.0717], ["Se", 0.194, 0.0279, 0.0006], ["Se", 0.1928, 0.0287, 0.1401], ["W", 0.6938, 0.6953, 0.0726], ["Se", 0.3616, 0.3621, 0.0008], ["Se", 0.3597, 0.3599, 0.1419], ["W", 0.8609, 0.0275, 0.0723], ["Se", 0.5273, 0.6946, 0.0024], ["Se", 0.5262, 0.6934, 0.143], ["W", 0.6942, 0.1945, 0.0719], ["Se", 0.362, 0.8622, 0.0037], ["Se", 0.3593, 0.8618, 0.1422], ["W", 0.8607, 0.5278, 0.0718], ["Se", 0.5278, 0.195, 0.0016], ["Se", 0.5277, 0.1955, 0.1419], ["W", 0.0263, 0.8613, 0.0713], ["Se", 0.6942, 0.5297, 0.0024], ["Se", 0.6941, 0.5276, 0.1423], ["W", 0.027, 0.3606, 0.0717], ["Se", 0.6947, 0.0271, 0.0027], ["Se", 0.6945, 0.0287, 0.1429], ["Nb", 0.3621, 0.8583, 0.3613], ["O", 0.3465, 0.5107, 0.4587], ["O", 0.2445, 0.9312, 0.3443], ["Nb", 0.7243, 0.8134, 0.5213], ["Nb", 0.9058, 0.1052, 0.4769], ["O", 0.7173, 0.1037, 0.712], ["Nb", 0.1902, 0.4529, 0.5068], ["O", 0.0482, 0.3115, 0.4716], ["O", 0.3164, 0.215, 0.7054], ["O", 0.5515, 0.0206, 0.8979], ["O", 0.5104, 0.1381, 0.738], ["Nb", 0.9095, 0.677, 0.5385], ["O", 0.409, 0.196, 0.495], ["O", 0.3719, 0.5205, 0.6338], ["O", 0.5151, 0.4444, 0.6809], ["O", 0.7527, 0.1488, 0.467], ["Nb", 0.4378, 0.4095, 0.7666], ["O", 0.6291, 0.2834, 0.4168], ["Nb", 0.4498, 0.7005, 0.6216], ["O", 0.7923, 0.7029, 0.4772], ["O", 0.5038, 0.0067, 0.4018], ["O", 0.2721, 0.1483, 0.5943], ["O", 0.2491, 0.3871, 0.7528], ["O", 0.1248, 0.9653, 0.7683], ["Nb", 0.6965, 0.2524, 0.7337], ["O", 0.696, 0.7109, 0.366], ["O", 0.0567, 0.8743, 0.2448], ["Nb", 0.307, 0.086, 0.7586], ["O", 0.7445, 0.8809, 0.7784], ["Nb", 0.6817, 0.3819, 0.5914], ["O", 0.1479, 0.5847, 0.482], ["O", 0.1758, 0.1677, 0.296], ["Nb", 0.4065, 0.0884, 0.5719], ["O", 0.4335, 0.7381, 0.3626], ["O", 0.9395, 0.5711, 0.8701], ["O", 0.4982, 0.2538, 0.6229], ["Nb", 0.7192, 0.6102, 0.6968], ["O", 0.269, 0.7498, 0.8874], ["O", 0.9598, 0.1249, 0.7437], ["O", 0.1388, 0.4782, 0.8291], ["O", 0.1367, 0.4673, 0.5838], ["O", 0.6167, 0.2244, 0.5424], ["O", 0.6497, 0.3882, 0.8878], ["O", 0.5328, 0.7765, 0.8627], ["O", 0.6109, 0.724, 0.5826], ["O", 0.7902, 0.3512, 0.7962], ["Nb", 0.475, 0.9379, 0.6991], ["Nb", 0.0743, 0.6448, 0.4118], ["O", 0.9061, 0.8382, 0.5634], ["O", 0.1376, 0.7234, 0.7859], ["O", 0.9617, 0.4505, 0.4062], ["O", 0.5511, 0.4727, 0.4385], ["Zr", 0.2456, 0.7911, 0.5207], ["Nb", 0.58, 0.383, 0.3662], ["O", 0.3359, 0.0768, 0.2516], ["O", 0.884, 0.6682, 0.7381], ["O", 0.0355, 0.1096, 0.5268], ["O", 0.7367, 0.6591, 0.8478], ["Nb", 0.8597, 0.7846, 0.3999], ["O", 0.4282, 0.9124, 0.2832], ["O", 0.4757, 0.0182, 0.6271], ["O", 0.2836, 0.3607, 0.5452], ["Nb", 0.1371, 0.9802, 0.3012], ["O", 0.7686, 0.5809, 0.6219], ["Nb", 0.1163, 0.6244, 0.8465], ["O", 0.3546, 0.0079, 0.832], ["O", 0.875, 0.311, 0.3019], ["O", 0.9188, 0.1507, 0.3916], ["O", 0.1588, 0.3823, 0.3449], ["O", 0.4965, 0.9073, 0.7766], ["O", 0.3585, 0.7165, 0.5597], ["O", 0.9902, 0.9255, 0.3551], ["O", 0.7719, 0.992, 0.5349], ["O", 0.4454, 0.4732, 0.3428], ["O", 0.2273, 0.9297, 0.5653], ["O", 0.4599, 0.5154, 0.8283], ["Zr", 0.0594, 0.0281, 0.5987], ["O", 0.0448, 0.748, 0.4805], ["Nb", 0.5869, 0.1323, 0.4632], ["O", 0.3853, 0.2496, 0.808], ["O", 0.0758, 0.6486, 0.6794], ["O", 0.5895, 0.7629, 0.4678], ["Nb", 0.3724, 0.3366, 0.6259], ["Nb", 0.0931, 0.2776, 0.7093], ["O", 0.7256, 0.3703, 0.6763], ["Nb", 0.7557, 0.4922, 0.8367], ["Nb", 0.0762, 0.7954, 0.7161], ["O", 0.7067, 0.4396, 0.3157], ["O", 0.2921, 0.9278, 0.7141], ["Nb", 0.6219, 0.7119, 0.816], ["Nb", 0.0212, 0.499, 0.6271], ["O", 0.2654, 0.8064, 0.4362], ["Zr", 0.5028, 0.6363, 0.4023], ["O", 0.0578, 0.8887, 0.6583], ["O", 0.2681, 0.26, 0.4231], ["O", 0.6395, 0.4574, 0.768], ["O", 0.0476, 0.6505, 0.5738], ["Nb", 0.2793, 0.3055, 0.3493], ["O", 0.1576, 0.2476, 0.6418], ["Nb", 0.7873, 0.9639, 0.7032], ["O", 0.6039, 0.8757, 0.6677], ["O", 0.5727, 0.6339, 0.7413], ["O", 0.7742, 0.7882, 0.6818], ["Nb", 0.979, 0.3212, 0.365], ["O", 0.8647, 0.9357, 0.448], ["O", 0.441, 0.9836, 0.5118], ["O", 0.0127, 0.3802, 0.691], ["O", 0.5209, 0.424, 0.5606], ["O", 0.9291, 0.6683, 0.3837], ["O", 0.7802, 0.4965, 0.5258], ["O", 0.8589, 0.3826, 0.5952], ["O", 0.9966, 0.0072, 0.8704], ["Nb", 0.446, 0.8884, 0.8547], ["O", 0.4221, 0.2428, 0.3356], ["Nb", 0.4121, 0.3588, 0.4907], ["O", 0.909, 0.0328, 0.6428], ["O", 0.3607, 0.7552, 0.6769], ["O", 0.1736, 0.6741, 0.3487], ["H", 0.3928, 0.1523, 0.2773], ["H", 0.3734, 0.0157, 0.2546], ["H", 0.4849, 0.8814, 0.2668], ["H", 0.8217, 0.3563, 0.2989], ["H", 0.1938, 0.4537, 0.8052], ["H", 0.0408, 0.9828, 0.8418], ["H", 0.396, 0.0835, 0.8579], ["H", 0.9336, 0.0216, 0.8487]]}, "structure_after_r2scan": {"lattice_angstrom": [[11.424, 0.0, 0.0], [-5.712, 9.894, 0.0], [0.0, 0.0, 23.677]], "sites_fractional": [["W", 0.1953, 0.7076, 0.0708], ["Se", 0.8616, 0.374, 0.0], ["Se", 0.8626, 0.3754, 0.1414], ["W", 0.3627, 0.0434, 0.0711], ["Se", 0.0299, 0.7084, 0.9999], ["Se", 0.0289, 0.7079, 0.1409], ["W", 0.1957, 0.2092, 0.0699], ["Se", 0.8615, 0.8747, 0.0002], ["Se", 0.8637, 0.875, 0.1418], ["W", 0.3623, 0.5414, 0.071], ["Se", 0.0282, 0.208, 0.9998], ["Se", 0.0304, 0.2091, 0.1415], ["W", 0.5305, 0.8754, 0.0718], ["Se", 0.1951, 0.5409, 0.0001], ["Se", 0.1952, 0.5411, 0.1414], ["W", 0.5296, 0.3752, 0.0708], ["Se", 0.1961, 0.0419, 0.9995], ["Se", 0.1937, 0.0422, 0.1398], ["W", 0.6962, 0.709, 0.0716], ["Se", 0.3637, 0.376, 0.9998], ["Se", 0.3621, 0.3743, 0.1412], ["W", 0.8636, 0.0416, 0.0714], ["Se", 0.5296, 0.7086, 0.0011], ["Se", 0.5287, 0.7075, 0.1422], ["W", 0.6957, 0.2081, 0.0711], ["Se", 0.3641, 0.8763, 0.0022], ["Se", 0.3615, 0.8751, 0.1414], ["W", 0.8628, 0.5416, 0.0704], ["Se", 0.5293, 0.2084, 0.0004], ["Se", 0.5297, 0.2092, 0.1417], ["W", 0.0286, 0.8746, 0.0702], ["Se", 0.6962, 0.5435, 0.0008], ["Se", 0.6966, 0.5416, 0.1416], ["W", 0.0286, 0.3744, 0.0708], ["Se", 0.6976, 0.0413, 0.0013], ["Se", 0.6971, 0.0424, 0.1422], ["Nb", 0.3668, 0.8596, 0.3605], ["O", 0.3419, 0.5061, 0.4548], ["O", 0.2366, 0.9161, 0.3447], ["Nb", 0.7261, 0.8081, 0.5218], ["Nb", 0.9015, 0.0991, 0.478], ["O", 0.7085, 0.0911, 0.7137], ["Nb", 0.1897, 0.4477, 0.5038], ["O", 0.0446, 0.3062, 0.468], ["O", 0.2939, 0.1747, 0.6956], ["O", 0.5563, 0.0318, 0.895], ["O", 0.5047, 0.1275, 0.7375], ["Nb", 0.9148, 0.6762, 0.5358], ["O", 0.424, 0.1925, 0.4914], ["O", 0.3726, 0.513, 0.6316], ["O", 0.4985, 0.4271, 0.6862], ["O", 0.7516, 0.147, 0.4689], ["Nb", 0.4342, 0.415, 0.7686], ["O", 0.6355, 0.2871, 0.4168], ["Nb", 0.4522, 0.6951, 0.6217], ["O", 0.7947, 0.6969, 0.4765], ["O", 0.504, 0.01, 0.4023], ["O", 0.2766, 0.1514, 0.5843], ["O", 0.2475, 0.3732, 0.7476], ["O", 0.1195, 0.9523, 0.7681], ["Nb", 0.6916, 0.2416, 0.737], ["O", 0.6976, 0.7072, 0.3667], ["O", 0.0465, 0.8663, 0.2466], ["Nb", 0.3016, 0.0763, 0.7564], ["O", 0.7398, 0.8804, 0.7781], ["Nb", 0.6798, 0.375, 0.5942], ["O", 0.151, 0.5838, 0.4821], ["O", 0.1767, 0.1641, 0.2977], ["Nb", 0.4085, 0.0832, 0.5729], ["O", 0.4401, 0.7415, 0.3633], ["O", 0.9332, 0.5677, 0.8729], ["O", 0.4962, 0.2458, 0.6254], ["Nb", 0.7171, 0.6079, 0.7021], ["O", 0.2651, 0.7494, 0.8883], ["O", 0.956, 0.1189, 0.7451], ["O", 0.1271, 0.4682, 0.833], ["O", 0.1382, 0.4622, 0.5815], ["O", 0.6194, 0.2194, 0.5453], ["O", 0.6364, 0.3865, 0.8869], ["O", 0.535, 0.7829, 0.8655], ["O", 0.6146, 0.7183, 0.5836], ["O", 0.7813, 0.3467, 0.7983], ["Nb", 0.4776, 0.9313, 0.7012], ["Nb", 0.0798, 0.6442, 0.4098], ["O", 0.9084, 0.8338, 0.5634], ["O", 0.1277, 0.7094, 0.7875], ["O", 0.9653, 0.4509, 0.407], ["O", 0.5494, 0.4673, 0.4406], ["Zr", 0.2511, 0.7901, 0.5199], ["Nb", 0.5827, 0.3841, 0.365], ["O", 0.3291, 0.0672, 0.2528], ["O", 0.884, 0.6646, 0.7388], ["O", 0.0306, 0.1053, 0.5287], ["O", 0.7314, 0.6605, 0.8483], ["Nb", 0.8635, 0.7834, 0.3993], ["O", 0.4341, 0.9171, 0.284], ["O", 0.467, 0.0069, 0.6287], ["O", 0.2837, 0.36, 0.5416], ["Nb", 0.1362, 0.9739, 0.3003], ["O", 0.7502, 0.5646, 0.6284], ["Nb", 0.1108, 0.6198, 0.8513], ["O", 0.3514, 0.0067, 0.8326], ["O", 0.8793, 0.3016, 0.3061], ["O", 0.9136, 0.1392, 0.3932], ["O", 0.1602, 0.3756, 0.3489], ["O", 0.4878, 0.8974, 0.778], ["O", 0.3625, 0.7149, 0.5603], ["O", 0.9938, 0.9273, 0.3572], ["O", 0.7668, 0.9844, 0.5359], ["O", 0.4494, 0.4695, 0.3441], ["O", 0.2271, 0.9262, 0.5649], ["O", 0.4518, 0.5226, 0.829], ["Zr", 0.0663, 0.0242, 0.5992], ["O", 0.0501, 0.7486, 0.479], ["Nb", 0.5864, 0.1352, 0.463], ["O", 0.383, 0.247, 0.8015], ["O", 0.0754, 0.6403, 0.6788], ["O", 0.5893, 0.7531, 0.469], ["Nb", 0.3691, 0.3301, 0.6257], ["Nb", 0.0881, 0.2658, 0.7068], ["O", 0.7209, 0.3523, 0.6772], ["Nb", 0.7516, 0.4921, 0.8393], ["Nb", 0.0797, 0.7887, 0.7167], ["O", 0.7108, 0.4439, 0.3159], ["O", 0.2887, 0.9132, 0.7158], ["Nb", 0.6199, 0.7173, 0.8182], ["Nb", 0.0246, 0.495, 0.6255], ["O", 0.2703, 0.8035, 0.4358], ["Zr", 0.5034, 0.6333, 0.4015], ["O", 0.0594, 0.881, 0.6579], ["O", 0.2707, 0.2514, 0.4238], ["O", 0.6396, 0.4621, 0.7693], ["O", 0.0494, 0.6467, 0.5729], ["Nb", 0.2814, 0.2995, 0.3496], ["O", 0.1604, 0.2457, 0.6382], ["Nb", 0.7886, 0.9596, 0.7027], ["O", 0.606, 0.873, 0.6662], ["O", 0.5698, 0.6326, 0.7417], ["O", 0.7802, 0.7898, 0.6844], ["Nb", 0.9813, 0.3144, 0.3697], ["O", 0.8644, 0.9293, 0.4505], ["O", 0.4434, 0.98, 0.5127], ["O", 0.0112, 0.37, 0.6884], ["O", 0.5153, 0.412, 0.562], ["O", 0.9349, 0.6694, 0.3826], ["O", 0.7788, 0.4966, 0.5295], ["O", 0.8603, 0.3817, 0.5953], ["O", 0.9938, 0.0173, 0.8659], ["Nb", 0.4443, 0.8918, 0.858], ["O", 0.426, 0.2402, 0.3347], ["Nb", 0.4107, 0.348, 0.4895], ["O", 0.9187, 0.0353, 0.6442], ["O", 0.3647, 0.7458, 0.6782], ["O", 0.1804, 0.6671, 0.3483], ["H", 0.389, 0.1465, 0.2762], ["H", 0.3709, 0.0093, 0.255], ["H", 0.4932, 0.8976, 0.262], ["H", 0.8352, 0.354, 0.298], ["H", 0.2072, 0.4613, 0.8261], ["H", 0.0267, 0.9786, 0.8382], ["H", 0.3905, 0.0837, 0.8579], ["H", 0.9437, 0.0465, 0.8428]]}, "definitions": "The barrier for holes is the channel's valence edge less the insulator's, and that for electrons is the insulator's conduction edge less the channel's. By our own rule, the glass's valence edge passes over one filled level for every 20 anions, which in oxides usually puts it 0.2 to 0.7 eV under the highest, and with nitrogen can put it further. Its conduction edge passes over up to as many empty levels that are spread over fewer than ten atoms.", "run_times": ["r²SCAN and HSE06 on the channel in our DFT code, 2 runs (3 to 12 atoms): 24 to 45 s each on 16 vCPUs (AMD EPYC, Intel Xeon).", "melt, quench and vibrations of the glass with PET-MAD, 6 runs (100 atoms): 1,898 to 2,114 s each on 4 vCPUs (AMD EPYC).", "r²SCAN relaxation of the glass in our DFT code, 6 runs (100 atoms): 199 to 458 s each on 16 vCPUs (AMD EPYC).", "levels of the glass in our DFT code, once with HSE06 and twice with dielectric-dependent PBE0, 6 runs (100 atoms): 321 to 491 s each on 16 vCPUs (AMD EPYC, Intel Xeon).", "melt and quench of the film with PET-MAD, 16 runs (126 atoms): 1,323 to 2,198 s each on 4 vCPUs (AMD EPYC, Intel Xeon).", "relaxation of the sheet on the film with PET-MAD and D3, 16 runs (162 atoms): 362 to 617 s each on 4 vCPUs (AMD EPYC).", "r²SCAN+rVV10 relaxation of the stack in our DFT code, 16 runs (162 atoms): 83 to 494 s each on 16 vCPUs (AMD EPYC, Intel Xeon)."]}